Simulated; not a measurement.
{"property": "formation energy and charge levels of a defect in a 2D semiconductor or insulator", "host": "monolayer PtSe₂ (1T)", "formula": "PtSe2", "defect": "Cu on a site of Pt beside an adatom of H", "symbol": "Cu_Pt–H_ad", "series": ["Atoms on a site of Pt, beside an adatom of H, in monolayer PtSe₂, with what is put in changing", "Monolayers with Cu on the site of a cation beside H as an adatom, with the host changing"], "method": "Plane-wave PAW DFT in our DFT code, on a free-standing monolayer that repeats only in its plane, with no symmetry and no vibrations. r²SCAN+rVV10 made 102 rough relaxations in a cell of 36 sites at one k-point, from different sites, remade bonds, random moves and net spins, and from the lowest neutral shapes among 120 relaxations in a learned potential. The search had no starts from the learned potential PET-MAD. In 3,051 other cases its starts gave a neutral form over 0.1 eV (4% of a typical gap) below the other first starts' in 1.0%, and such a form of another defect in 2.4%. That test covered only neutral states. r²SCAN+rVV10 relaxed the lowest few at each charge in the main cell of 75 sites at Γ, and HSE06, which has no dispersion here, relaxed the lowest few of those, and each charge's shape at the next. r²SCAN+rVV10 also tried HSE06's lowest. rev-vdW-DF2 relaxed only r²SCAN+rVV10's lowest, or failing that HSE06's. Each of these three functionals has its own lattice, which is held. Forces were brought under 0.025 eV/Å. The charges from −2 to +2 were tried. The screened hybrid is a single point on HSE06's structure. It is r²SCAN with a share of exact exchange that follows the sheet's calculated screening, from 6% at short range to 100% at long range. Spin–orbit coupling is only in the values that name it, which are single points with any moment along the normal. Each listed charge's lowest state in the main cell was tested by our DFT code's search for lower electronic states. A charged cell is corrected to a lone defect by our own form of the dielectric-slab correction (after Komsa and others, Phys. Rev. X 4, 031044), with r²SCAN+rVV10's static polarisabilities and the far atoms' potentials.", "lab_check_and_known_error": "This kind missed its lab check for levels, sites and ionisation energies, and passed it for the type of doping. The levels were measured by tunnelling in Mo and W dichalcogenides on substrates, while these sheets are free, and are themselves uncertain by 0.1 to 0.35 eV. With spin–orbit shifts added, HSE06's one-electron levels missed 21 measured depths by 0.30 eV on average (14% of the gap, against a mark of 10%), mostly by being shallower, and ordered 87% of clearly different pairs rightly. Its charge transition levels missed 12 by 0.29 eV (15%), the screened hybrid's by 0.27 (14%), and both ordered only 55% rightly. HSE06 had the measured type of doping in 24 of 26 cases, and the site, shape or spin in 10 of 14, some of them measured on thicker crystals, and two hosts' ionisation energies missed by 3% on average. Before doubtful measurements were set aside those were 25 of 29, 10 of 15 and, for three hosts, 6%. No formation energy was checked against a measurement. In r²SCAN+rVV10, and mostly in Mo and W dichalcogenides, a cell about twice as large moved formation energies and levels by 0.02 eV on average (under 1% of the mean energy or gap), though a shallow carrier's can move by 0.2. In that functional VASP repeated 49 formation energies to 0.02 eV on average (0.7% of their mean size), and 99 levels to under 0.01 eV (0.3% of the gap). In 59 cases from across this kind, a search with three times the starts found an HSE06 state that was over 0.1 eV lower (4% of a typical gap) at 10 of 195 charges, by up to 0.85 eV, though at none in a Mo or W dichalcogenide.", "definitions": "A defect counts as named while its guests stay near their sites and no other atom leaves its own by most of a bond. Other defects of the same atoms, such as swaps, weren't searched in full. Charge transition levels are thermodynamic, between the lowest shapes and spins found at each charge, and include the weakly screened energy of charging a sheet in vacuum. Of the band gaps, only the screened hybrid's and G₀W₀'s have that energy too, so a level just beyond another method's edge (a negative depth) can be inside a free sheet's gap. The screened hybrid's depths can be a few tenths of an eV too large, as its gap is mostly wider than G₀W₀'s and lacks spin–orbit coupling. A substrate or a dielectric would narrow the gap, and make donors and acceptors shallower. A carrier spreads over the cell if its mean weight on the outer half of the atoms is over 60% of that on all. A charge that is only such a carrier isn't counted, and a method that doesn't hold a charge has no value for its levels. A defect that is positive at mid-gap acts as a donor, and one that is negative as an acceptor, while a neutral one may still be a deep trap. There two charges are given where a level lies within 0.1 eV, and a neutral defect's spread carrier counts as given up. The screening length is 2π times the in-plane polarisability. One-electron levels are Kohn–Sham eigenvalues above that method's valence band, aligned by the far atoms with no charge correction. They're among the ten bands on either side of the last filled one, less those that spread over the cell. Without spin or spin–orbit coupling each holds two electrons. HSE06's solid reservoirs have r²SCAN+rVV10's cells, which are scaled to its own minimum unless they hold layers, chains or molecules. In a limit that is rich in one of the host's elements, the monolayer sets the other's, and no further compound is considered. A method in which the monolayer is unstable against its elements has no such limits. Heights count from the bent sheet, and nearest atoms are in Å from the defect's middle, with z along the normal. Moments are Hirshfeld's. A small v is a vacancy.", "notes": ["HSE06 suits metals poorly, so its formation energies that rest on metallic Pt are less sure, though the levels don't rest on that. In HSE06, r²SCAN+rVV10 and rev-vdW-DF2 that metal has a cohesion of about 4.9, 6.1 and 5.9 eV an atom.", "At the charge +2, HSE06 didn't hold a further hole at the defect.", "In HSE06 the level to the charge -2 lies well inside the conduction band, and isn't listed.", "In HSE06 the charge +1 is stable over less than 0.15 eV, which is within the method's error."], "host_values": {"lattice_constants_Å": {"HSE06": [3.692], "r²SCAN+rVV10": [3.684], "rev-vdW-DF2": [3.719]}, "bonds_in_HSE06_Å": {"Pt–Se": [2.5]}, "band_gap_eV": {"HSE06": 1.98, "screened hybrid": 2.47, "r²SCAN+rVV10": 1.57, "rev-vdW-DF2": 1.3, "r²SCAN+rVV10 with spin–orbit coupling": 1.4, "G₀W₀ from r²SCAN, on HSE06's structure": 2.35}, "valence_band_from_the_vacuum_eV": {"HSE06": -6.13, "screened hybrid": -6.44, "r²SCAN+rVV10": -5.95, "rev-vdW-DF2": -5.86, "r²SCAN+rVV10 with spin–orbit coupling": -5.75}, "static_screening_length_in_r²SCAN+rVV10_Å": 45.9, "formation_energy_eV_per_formula_unit": {"HSE06": -1.55, "r²SCAN+rVV10": -1.06, "rev-vdW-DF2": -0.88}}, "formation_energy_when_neutral_eV": {"from fcc Cu, H₂ gas and fcc Pt": {"HSE06": 1.9, "r²SCAN+rVV10": 1.5, "rev-vdW-DF2": 1.45}, "on the two limits": "They are lower bounds, since a guest's own compounds with the host's elements may form first, which can raise them by several eV.", "Pt-rich, with Cu from fcc Cu and H from H₂ gas": {"HSE06": 1.9, "r²SCAN+rVV10": 1.5, "rev-vdW-DF2": 1.45}, "Se-rich, with Cu from fcc Cu and H from H₂ gas": {"HSE06": 0.35, "r²SCAN+rVV10": 0.43, "rev-vdW-DF2": 0.57}}, "energy_to_part_it_into_its_two_neutral_defects_eV": {"HSE06": 1.54, "r²SCAN+rVV10": 1.32, "rev-vdW-DF2": 1.25}, "charge_with_the_Fermi_level_at_mid_gap": {"HSE06": "0", "screened hybrid": "0", "r²SCAN+rVV10": "0", "rev-vdW-DF2": "0"}, "charges_stable_within_the_gap": {"HSE06": [1, 0, -1], "screened hybrid": [1, 0, -1]}, "charge_transition_levels": [{"transition": "(+1/0)", "from_the_vacuum_eV": {"HSE06": -6.03, "screened hybrid": -6.01, "r²SCAN+rVV10": -5.95, "rev-vdW-DF2": -5.93, "r²SCAN+rVV10 with spin–orbit coupling": -5.91}, "above_the_valence_band_eV": {"HSE06": 0.11, "screened hybrid": 0.43, "r²SCAN+rVV10": 0.0, "rev-vdW-DF2": -0.06, "r²SCAN+rVV10 with spin–orbit coupling": -0.16}, "below_the_conduction_band_eV": {"HSE06": 1.87, "screened hybrid": 2.04, "r²SCAN+rVV10": 1.58, "rev-vdW-DF2": 1.37, "r²SCAN+rVV10 with spin–orbit coupling": 1.55}}, {"transition": "(0/-1)", "from_the_vacuum_eV": {"HSE06": -4.81, "screened hybrid": -4.72, "r²SCAN+rVV10": -4.66, "rev-vdW-DF2": -4.65, "r²SCAN+rVV10 with spin–orbit coupling": -4.66}, "above_the_valence_band_eV": {"HSE06": 1.32, "screened hybrid": 1.72, "r²SCAN+rVV10": 1.29, "rev-vdW-DF2": 1.21, "r²SCAN+rVV10 with spin–orbit coupling": 1.09}, "below_the_conduction_band_eV": {"HSE06": 0.66, "screened hybrid": 0.75, "r²SCAN+rVV10": 0.28, "rev-vdW-DF2": 0.1, "r²SCAN+rVV10 with spin–orbit coupling": 0.3}}], "agreement_of_the_methods": "HSE06, r²SCAN+rVV10 and rev-vdW-DF2 agree on the sign of the formation energy from the elements, and span 0.45 eV, or 24% of the largest. HSE06, screened hybrid, r²SCAN+rVV10 and rev-vdW-DF2 agree on its charge at mid-gap. From the vacuum, the 4 functionals' (+1/0) levels span 0.10 eV, or 5% of HSE06's gap. From the vacuum, the 4 functionals' (0/-1) levels span 0.16 eV, or 8% of HSE06's gap.", "states": [{"charge": 1, "method": "HSE06", "net_spin_μB": 1, "structure": "One Cu lies 0.08 Å along the normal and 0.09 Å sideways from a site of Pt, with 5 Se at 2.38 (×4) and 2.77 Å. From it, that site's other neighbours are 1 Se at 3.06 Å. One H lies 1.23 Å beyond the sheet's outer plane of atoms, leaning from its nearest atom, with 1 Se at 1.48 Å. The sheet bends by 0.2 Å across the cell. The Cu and the H are 4.53 Å apart.", "largest_moments_μB": ["Se 0.56", "Cu 0.07", "Se 0.05"], "Bader_charges_e": ["Cu +0.46", "H -0.05"], "one_electron_levels_in_the_gap_eV": {"HSE06": ["1.20: up, empty, 71% on Se, 19% on Cu, 9% on Pt", "0.62: down, empty, 80% on Se, 12% on Pt, 8% on Cu", "1.24: down, empty, 71% on Se, 20% on Cu, 10% on Pt"], "r²SCAN+rVV10 with spin–orbit coupling": ["0.13: empty", "0.61: empty", "0.65: empty"]}, "charge_correction_eV": 0.75, "nearest_atoms": ["Cu 1.58 -0.91 0.03", "H -1.58 0.91 -2.66", "Se -0.59 0.34 -1.71", "Se -0.31 -1.83 1.14", "Se 1.43 1.19 1.14", "Se 3.32 0.11 -1.23", "Se 1.57 -2.93 -1.23", "Se 3.59 -2.08 1.54", "Se -2.23 3.46 -1.41", "Se -4.11 0.20 -1.41", "Pt -0.38 2.33 -0.19", "Pt -2.21 -0.84 -0.20", "Pt 3.38 -4.06 0.09", "Pt 5.20 -0.90 0.09", "Pt 3.33 2.31 -0.04", "Pt -0.33 -4.04 -0.04", "Pt -4.06 2.35 -0.11", "Se -2.20 1.27 1.14"], "next_states_found": [{"higher_by_eV": {"HSE06": 0.12}, "net_spin_μB": 1, "structure": "One Cu lies 0.08 Å along the normal and 0.08 Å sideways from a site of Pt, with 5 Se at 2.38 (×4) and 2.75 Å. From it, that site's other neighbours are 1 Se at 3.32 Å. One H lies 1.76 Å along the normal and 1.18 Å sideways from a site of Pt, with 1 Se at 1.48 Å. The sheet bends by 0.2 Å across the cell. The Cu and the H are 2.28 Å apart."}]}, {"charge": 0, "method": "HSE06", "net_spin_μB": 0, "structure": "One Cu lies 0.19 Å along the normal and 0.16 Å sideways from a site of Pt, with 5 Se at 2.39 (×4) and 2.66 Å. From it, that site's other neighbours are 1 Se at 3.10 Å. One H lies 1.20 Å beyond the sheet's outer plane of atoms, leaning from its nearest atom, with 1 Se at 1.48 Å. The sheet bends by 0.2 Å across the cell. The Cu and the H are 4.57 Å apart.", "Bader_charges_e": ["Cu +0.48", "H -0.07"], "one_electron_levels_in_the_gap_eV": {"HSE06": ["0.26: filled, 81% on Se, 11% on Pt, 8% on Cu", "1.35: empty, 69% on Se, 20% on Cu, 11% on Pt"], "r²SCAN+rVV10 with spin–orbit coupling": ["0.23 (×2): filled", "0.77 (×2): empty"]}, "nearest_atoms": ["Cu 1.57 -0.91 0.18", "H -1.57 0.91 -2.60", "Se -0.61 0.35 -1.63", "Se 3.24 0.14 -1.18", "Se 1.50 -2.88 -1.18", "Se 1.37 1.25 1.18", "Se -0.40 -1.81 1.18", "Se 3.54 -2.04 1.58", "Se -4.15 0.24 -1.40", "Se -2.29 3.48 -1.40", "Pt -0.44 2.37 -0.16", "Pt -2.27 -0.80 -0.16", "Pt 3.31 -4.02 0.09", "Pt 5.14 -0.85 0.09", "Pt 3.27 2.34 -0.01", "Pt -0.40 -4.00 -0.01", "Se -2.27 1.31 1.17", "Pt -4.12 2.38 -0.09"], "next_states_found": [{"higher_by_eV": {"HSE06": 0.09}, "net_spin_μB": 0, "structure": "One Cu lies 0.20 Å along the normal and 0.17 Å sideways from a site of Pt, with 5 Se at 2.40 (×4) and 2.64 Å. From it, that site's other neighbours are 1 Se at 3.39 Å. One H lies 1.55 Å along the normal and 1.12 Å sideways from a site of Pt, with 1 Se at 1.48 Å. The sheet bends by 0.2 Å across the cell. The Cu and the H are 2.21 Å apart."}, {"higher_by_eV": {"HSE06": 0.33}, "net_spin_μB": 2, "structure": "One Cu lies 0.15 Å along the normal and 0.11 Å sideways from a site of Pt, with 6 Se at 2.48 (×4), 2.51 and 3.00 Å. One H lies 1.21 Å beyond the sheet's outer plane of atoms, leaning from its nearest atom, with 1 Se at 1.48 Å. The Cu and the H are 4.48 Å apart."}]}, {"charge": -1, "method": "HSE06", "net_spin_μB": 1, "structure": "One Cu lies 0.21 Å along the normal and 0.18 Å sideways from a site of Pt, with 5 Se at 2.49 (×4) and 2.58 Å. From it, that site's other neighbours are 1 Se at 3.06 Å. One H lies 1.17 Å beyond the sheet's outer plane of atoms, leaning from its nearest atom, with 1 Se at 1.48 Å. The Cu and the H are 4.53 Å apart.", "largest_moments_μB": ["Cu 0.38", "Se 0.15", "Se 0.15", "Se 0.12", "Se 0.12"], "Bader_charges_e": ["Cu +0.55", "H -0.09"], "one_electron_levels_in_the_gap_eV": {"HSE06": ["0.04: up, filled, 88% on Se, 9% on Pt", "0.38: up, filled, 78% on Se, 12% on Pt, 10% on Cu", "0.65: up, filled, 78% on Se, 12% on Cu, 9% on Pt", "0.19 (×2): down, filled, 84% on Se, 11% on Pt", "0.45: down, filled, 76% on Se, 12% on Cu, 11% on Pt"], "r²SCAN+rVV10 with spin–orbit coupling": ["0.08: filled", "0.13: filled", "0.39: filled", "0.47: filled", "0.72: filled", "1.26: empty"]}, "charge_correction_eV": 0.73, "nearest_atoms": ["Cu 1.56 0.90 -0.20", "H -1.56 -0.90 2.55", "Se -0.61 -0.35 1.56", "Se 1.46 2.93 1.24", "Se 3.27 -0.20 1.24", "Se 1.34 -1.34 -1.24", "Se -0.49 1.83 -1.24", "Se 3.48 2.01 -1.53", "Se -4.19 -0.27 1.39", "Se -2.33 -3.49 1.39", "Pt -2.31 0.79 0.13", "Pt -0.47 -2.39 0.13", "Pt 5.11 0.83 -0.07", "Pt 3.28 4.01 -0.07", "Pt -0.43 3.98 0.01", "Pt 3.23 -2.36 0.01", "Se -2.31 -1.33 -1.20"]}], "lowest_neutral_shapes_of_the_search": [{"method": "r²SCAN+rVV10, roughly, in the small cell", "above_the_lowest_eV": 0.0, "net_spin_μB": 0, "structure": "One Cu lies 0.19 Å along the normal and 0.17 Å sideways from a site of Pt, with 5 Se at 2.40 (×4) and 2.59 Å. From it, that site's other neighbours are 1 Se at 3.08 Å. One H lies 1.20 Å beyond the sheet's outer plane of atoms, leaning from its nearest atom, with 1 Se at 1.49 Å. The Cu and the H are 4.56 Å apart."}, {"method": "r²SCAN+rVV10, roughly, in the small cell", "above_the_lowest_eV": 0.07, "net_spin_μB": 0, "structure": "One Cu lies 0.18 Å along the normal and 0.19 Å sideways from a site of Pt, with 5 Se at 2.39 (×2), 2.41 (×2) and 2.57 Å. From it, that site's other neighbours are 1 Se at 3.31 Å. One H lies 1.34 Å along the normal and 1.07 Å sideways from a site of Pt, with 1 Se at 1.50 Å. The Cu and the H are 2.00 Å apart."}, {"method": "r²SCAN+rVV10, roughly, in the small cell", "above_the_lowest_eV": 2.22, "net_spin_μB": 0, "structure": "One Se lies 0.82 Å beyond the sheet's outer plane of atoms, with 1 H at 1.48 Å, 1 Se at 2.41 Å and 1 Cu at 2.43 Å. One Cu lies 0.26 Å sideways from a site of Pt, with 5 Se at 2.43 (×3) and 2.46 (×2) Å. From it, that site's other neighbours are 1 Se at 3.43 Å. One H lies 1.79 Å beyond the sheet's outer plane of atoms, leaning from its nearest atom, with 1 Se at 1.48 Å. A site of Se is empty, and around it Pt–Pt is 3.63 Å, against 3.68 Å in the perfect sheet. The two sites are 2.51 Å apart. The sheet bends by 0.1 Å across the cell. The Cu and the H are 3.16 Å apart."}], "run_times": ["r²SCAN+rVV10 single point in our DFT code (36 atoms): 16 s on 4 vCPUs (AMD EPYC).", "r²SCAN+rVV10 rough relaxations of the search, up to eight in turn, in our DFT code, 16 runs (37 atoms): 185 to 995 s each on 4 vCPUs (AMD EPYC 9755).", "relaxations with a learned potential, and not DFT (37 atoms): 7 s on one shared H100.", "r²SCAN+rVV10 single point in our DFT code, 6 runs (75 to 76 atoms): 33 to 161 s each on 16 vCPUs (AMD EPYC, AMD EPYC 9755).", "r²SCAN+rVV10 relaxation in our DFT code, 11 runs (76 atoms): 119 to 343 s each on 16 vCPUs (AMD EPYC 9755, Intel Xeon 6975P-C).", "HSE06 single point in our DFT code (75 atoms): 195 s on 16 vCPUs (AMD EPYC).", "HSE06 relaxation in our DFT code, 11 runs (76 atoms): 15 to 27 s each on one H100.", "HSE06 search for a lower electronic state in our DFT code, 5 runs (76 atoms): 38 to 62 s each on one H100.", "r²SCAN+rVV10 search for a lower electronic state in our DFT code, 5 runs (76 atoms): 290 to 697 s each on 16 vCPUs (AMD EPYC 9755).", "screened hybrid single point in our DFT code (75 atoms): 23 s on one H200.", "screened hybrid single point with a search for a lower electronic state in our DFT code, 4 runs (76 atoms): 41 to 99 s each on one H100.", "rev-vdW-DF2 single point in our DFT code (75 atoms): 33 s on 16 vCPUs (AMD EPYC).", "rev-vdW-DF2 relaxation with a search for a lower electronic state in our DFT code, 4 runs (76 atoms): 117 to 523 s each on 16 vCPUs (AMD EPYC 9755, Intel Xeon Platinum 8488C).", "r²SCAN+rVV10 spin–orbit single point in our DFT code (75 atoms): 12 s on one H100.", "r²SCAN+rVV10 spin–orbit single point with a search for a lower electronic state in our DFT code, 4 runs (76 atoms): 21 to 34 s each on one H100."]}